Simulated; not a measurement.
{"property": "capture of carriers at a defect's level", "host": "wurtzite AlN", "formula": "AlN", "space_group": "P6_3mc", "defect": "Be on a site of Al next to an interstitial H", "symbol": "Be_Al–H_i", "level": "(-1/-2)", "series": ["Capture at the levels of Be_Al–H_i in wurtzite AlN", "Capture at the (-1/-2) level of Be_Al in wurtzite AlN, alone and with a neighbouring defect", "Capture at the (-1/-2) level of H_i in wurtzite AlN, alone and with a neighbouring defect"], "method": "Every value is calculated by DFT, and not measured, in our plane-wave PAW DFT code. Each is under its method's name: the screened hybrid HSE06; DD-r²SCAN, which is r²SCAN with a share of 1/ε∞ = 0.236 of unscreened exact exchange; the middle-range hybrid HISS; or plain r²SCAN, whose gap is too narrow. The cell has 160 sites, on r²SCAN's lattice, with one mean-value k-point and smooth cutoffs centred on 480 eV (HSE06 and HISS) and 510 eV (DD-r²SCAN and r²SCAN). Each charge's start came from a search of many sites, shapes and spins in r²SCAN and HSE06, on an earlier build. HSE06 relaxed those starts. To find two states that a downhill path joins, one charge's structure is then given the other charge and relaxed. Each method relaxed both states at those spins, and followed each along the line through the minima, with closed shells kept unpolarised. Lower electronic states were searched for at both minima's structures, and not at the other points. The points take a looser SCF tolerance than the default, which moved a test's energy by under 0.2 meV. Where the carrier leaves its orbital on the defect, the difference of the two curves is extended as a straight line. Levels have Kumagai and Oba's correction (Phys. Rev. B 89, 195205), and count from that method's own band edges. The ions beyond the cell are added, as a second vibration that a point charge displaces, to the relaxation energies, Huang–Rhys factors, light, barriers and cross-sections. Cross-sections follow Alkauskas, Yan and Van de Walle (Phys. Rev. B 90, 075202), on each method's anharmonic curves. All take HSE06's electron–phonon coupling with the bands within 26 meV of the edge, uncorrected for the cell's charge, and a point charge's Sommerfeld factor at HSE06's harmonic mean mass. That analysis is by our own code. There is no spin–orbit coupling, dispersion term, vibrational entropy or narrowing of the gap by vibrations.", "lab_check": {"result": "This kind missed most of the marks that were set before it was compared with measurements. Only its levels passed. The figures are HSE06's, mostly for Si, Ge and GaN, and no gate oxide or silicon nitride was checked.", "levels": "Passed in HSE06 and DD-r²SCAN, and missed in the other two. 55 of 57 were found, and missed by 0.13 eV on average (10% of the gap), and by up to 0.67. DD-r²SCAN's missed by 0.13, HISS's by 0.18 and r²SCAN's by 0.28. Differences within a host missed by 0.14 eV, which is 90% of their mean size, though those over 0.2 eV had the right sign in 93% of pairs. The only three in oxides (Ga₂O₃ and ZnO) were all about 0.4 eV too shallow (34 to 71% of their depth). HSE06's gaps of GaN and AlN are 8% too narrow, and the other hybrids' 5 to 16% too wide. Oxides' gaps may be further off.", "relaxation_energies": "Missed. 20 were too large by 0.17 eV on average (53% of the measured mean), as an offset and not a factor, and the other hybrids' were larger still. In GaN about 0.07 eV of that comes from how the measured ones are defined. Changes within a host were good to 28%, and those over 0.1 eV had the right sign in 96% of pairs. Ten phonon energies were 37% too low, largely as they leave out the ions beyond the cell.", "light": "Missed. All 16 energies were too low, by 0.45 eV on average (17%; DD-r²SCAN's missed by 12% and HISS's by 11%) and by up to 1.3 in ZnO, though changes over 0.2 eV within a host all had the right sign. Ten widths in GaN were within 11% on average, but their order was unreliable.", "cross_sections": "Missed badly. 30 of 44 got a value. The 16 that release under three times their relaxation energy were off by a median factor of 10, and by up to 10⁵. The other 14 were off by a median factor of about 6,000, and by up to 10¹⁰ or more, nearly all too low, as were all 7 at attractive centres.", "barriers": "Missed. The cross-sections' own had a value for only 11, which missed by 0.02 eV on average, or as much as their size. Of the 16 classical barriers on the curves, 8 were under 0.1 eV, and the rest were 0.12 to 2.3 eV. So a high barrier or a small cross-section here doesn't show that the real capture is slow."}, "known_error": "A random sample, of 69 levels of 25 defects, was repeated in HSE06 in a cell about twice as large, at one k-point. In gaps over 2 eV the levels moved by 0.3% of the gap on average, the relaxation energies by 1.5% of their mean and the barriers by 5% of theirs. In narrower gaps those were 1.3%, 7% and 27%, the last mostly in a few cases. Cross-sections typically moved under twofold, but at worst by over 10⁵ (in Ge). By the later, fuller set of those repeats, about one in nine distances between the minima, and one in seven Huang–Rhys factors, moved by 10% or more. Searching 26 crossings in all coordinates changed their barriers by about 20% of their mean, and lowered 5 by over 0.1 eV. In a small cell, VASP's HSE06 repeated 172 sums of the two relaxation energies to 0.3% of their mean in the wider gaps, and to 0.5% in the narrower. In one more it ended in another electronic state, and was 55% higher. A barrier that rests on an extended curve is rough. Searching 61 defects again, with three times the random moves, found a lower state at 7 of their 183 stable charges (4%).", "definitions": "Q is the mass-weighted distance along the straight line from the higher charge's minimum (x = 0) to the lower's (x = 1). A charge's relaxation energy is its energy at the other's structure above its own minimum. Its phonon energy is from the cell's curvature along Q about that minimum, and its Huang–Rhys factor counts the phonons in its relaxation. A barrier on the curves is the least classical energy at which the two states meet, with the carrier at its band's edge. Tunnelling or a crossing off the line can make a real activation energy far lower, and a repulsive centre's field adds to it. Marcus's is (released − λ)²/4λ, for the mean relaxation energy λ, where the two are within twofold. A capture is inverted if it releases more than the final charge's relaxation energy. Light's energies are vertical ones, between the level and that band's edge. They're given where they lie in the gap and both charges keep the carrier on the defect, and don't show that it glows. A width is at half height, for a Gaussian. It takes one vibration along the line for all those in the cell, and so is narrower than they would give wherever soft and stiff ones both take part. A cross-section is for direct capture by many phonons alone, into one final structure, and is the coefficient over √(3kT/m), with the density-of-states mass. It leaves out capture through excited or hydrogen-like states, other vibrations, Auger capture and light, so a real one can be far larger. The carrier is taken to be in its band, though many oxides trap holes by themselves. A host's atom between the sites, with an empty site beside it, has sometimes just swung aside by about 1 Å, with its bonds whole. A small v is a vacancy.", "notes_with_values_in_HSE06_unless_they_name_another_method": ["Some of these results are doubtful; see the notes after them."], "band_gap_eV": {"HSE06": 5.59, "DD-r²SCAN": 6.65, "HISS": 6.62, "r²SCAN": 4.91}, "level_above_valence_band_eV": {"HSE06": 2.93, "DD-r²SCAN": 3.43, "HISS": 3.34, "r²SCAN": 2.41}, "distance_between_the_minima_u½Å": {"HSE06": 1.47, "DD-r²SCAN": 1.51, "HISS": 1.53, "r²SCAN": 1.44}, "longest_move_of_an_atom_Å": {"HSE06": 0.32, "DD-r²SCAN": 0.33, "HISS": 0.34, "r²SCAN": 0.29}, "part_of_each_relaxation_energy_from_ions_beyond_the_cell_eV": 0.2, "states": [{"charge": -1, "net_spin_μB": 1, "structure_in_HSE06": "One H lies between the sites, with 3 Al at 1.94 to 2.05 Å and 3 N at 2.01 to 2.14 Å. Those two atoms are 2.37 Å apart.", "relaxation_energy_eV": {"HSE06": 1.24, "DD-r²SCAN": 1.33, "HISS": 1.42, "r²SCAN": 1.11}, "phonon_energy_meV": {"HSE06": 65, "DD-r²SCAN": 66, "HISS": 68, "r²SCAN": 62}, "Huang_Rhys_factor": {"HSE06": 18.0, "DD-r²SCAN": 19.0, "HISS": 20.0, "r²SCAN": 16.0}}, {"charge": -2, "net_spin_μB": 0, "structure_in_HSE06": "One H lies between the sites, with 3 Al at 1.73 Å. Those two atoms are 2.63 Å apart.", "relaxation_energy_eV": {"HSE06": 1.6, "DD-r²SCAN": 1.73, "HISS": 1.79, "r²SCAN": 1.5}, "phonon_energy_meV": {"HSE06": 77, "DD-r²SCAN": 78, "HISS": 79, "r²SCAN": 76}, "Huang_Rhys_factor": {"HSE06": 20.0, "DD-r²SCAN": 21.0, "HISS": 22.0, "r²SCAN": 19.0}}], "electron_capture": {"reaction": "Be_Al–H_i(-1) + e⁻ → Be_Al–H_i(-2)", "centre": "repulsive", "energy_released_eV": {"HSE06": 2.66, "DD-r²SCAN": 3.22, "HISS": 3.28, "r²SCAN": 2.49}, "Marcus's_barrier_eV": {"HSE06": 0.27, "DD-r²SCAN": 0.47, "HISS": 0.44, "r²SCAN": 0.27}, "emitted_light_eV": {"HSE06": 1.06, "DD-r²SCAN": 1.49, "HISS": 1.49, "r²SCAN": 1.0}, "its_width_at_0_K_eV": {"HSE06": 0.84, "DD-r²SCAN": 0.88, "HISS": 0.89}, "absorbed_light_that_frees_the_carrier_eV": {"HSE06": 3.9, "DD-r²SCAN": 4.55, "HISS": 4.7, "r²SCAN": 3.6}, "direct_multiphonon_cross_section_at_300_K_cm²": {"HSE06": 3.7e-18, "DD-r²SCAN": 3.2e-19, "HISS": 3.9e-19, "r²SCAN": 5e-18}, "its_range_among_the_hybrids_in_decades": 1.1, "in_HSE06": {"coupling_eV_per_u½Å": 0.079, "coupling_taken_at": "Be_Al–H_i(-2)", "Sommerfeld_factor_at_300_K": 0.0077, "coefficient_at_300_K_cm³_per_s": 7.9e-11, "cross_section_cm²": {"150 K": 6.4e-19, "450 K": 1.1e-17}, "its_activation_energy_near_300_K_eV": 0.07}}, "hole_capture": {"reaction": "Be_Al–H_i(-2) + h⁺ → Be_Al–H_i(-1)", "centre": "attractive", "energy_released_eV": {"HSE06": 2.93, "DD-r²SCAN": 3.43, "HISS": 3.34, "r²SCAN": 2.41}, "barrier_rests_on_an_extended_curve_in": "DD-r²SCAN, HISS and r²SCAN", "Marcus's_barrier_eV": {"HSE06": 0.4, "DD-r²SCAN": 0.59, "HISS": 0.47, "r²SCAN": 0.24}, "emitted_light_eV": {"HSE06": 1.69, "DD-r²SCAN": 2.09, "HISS": 1.92, "r²SCAN": 1.3}, "its_width_at_0_K_eV": {"HSE06": 0.64, "DD-r²SCAN": 0.66, "HISS": 0.69, "r²SCAN": 0.6}, "absorbed_light_that_frees_the_carrier_eV": {"HSE06": 4.53, "DD-r²SCAN": 5.15, "HISS": 5.13, "r²SCAN": 3.91}, "doubts_on_the_cross_section": "With the coupling at Be_Al–H_i(-2) instead, HSE06 gives 1.7e-20 cm². An attractive centre often captures much faster through its hydrogen-like states.", "direct_multiphonon_cross_section_at_300_K_cm²": {"HSE06": 7.1e-19, "DD-r²SCAN": 3.5e-21, "HISS": 1.1e-19, "r²SCAN": 4e-17}, "its_range_among_the_hybrids_in_decades": 2.3, "in_HSE06": {"coupling_eV_per_u½Å": 0.047, "coupling_taken_at": "Be_Al–H_i(-1)", "Sommerfeld_factor_at_300_K": 32.0, "coefficient_at_300_K_cm³_per_s": 6.6e-12, "cross_section_cm²": {"150 K": 9.6e-19, "450 K": 1.1e-18}, "its_activation_energy_near_300_K_eV": 0.01}}, "agreement_between_methods": {"the_level_lies": {"in the gap's upper half": "HSE06, DD-r²SCAN and HISS", "in the gap's lower half": "r²SCAN"}, "the_lower_barrier_on_the_curves_is": {"the electron's": "HSE06, DD-r²SCAN, HISS and r²SCAN"}, "the_electron's_capture_is": {"inverted": "HSE06, DD-r²SCAN, HISS and r²SCAN"}, "the_hole's_capture_is": {"inverted": "HSE06, DD-r²SCAN, HISS and r²SCAN"}, "range_of_λ_among_the_hybrids_as_percent_of_its_mean": 12}, "atoms_in_HSE06": {"orbital_that_takes_the_carrier": "By Löwdin's projections at x = 0.5 and one k-point, which can make like atoms differ, it has 40% on H1 (mostly s), 8% on N3 (mostly p), 7% on N4 (mostly p), 6% on N6 (mostly p), 6% on N8 (mostly p) and 6% on N7 (mostly p), and 3% on the half of the atoms that is furthest from the defect.", "bonds_and_near_distances_that_change_most_Å_from_-1_to_-2": ["Al3–H1 2.054 → 1.730", "Al2–H1 1.940 → 1.732", "Al1–H1 1.939 → 1.732", "N10–Al2 1.917 → 2.012", "N9–Al1 1.916 → 2.011", "Al3–N11 1.910 → 1.993"], "columns": "atom | place at x = 0, in Å from the defect's middle | move to x = 1, in Å | moments at x = 0 and 1, in μB | Bader charges likewise", "nearest_atoms": ["Be1 | 0.00 -0.87 0.81 | 0.00 0.03 0.00 | 0.01 0.00 | 1.72 1.72", "H1 | 0.00 0.87 -0.81 | 0.00 0.09 -0.30 | 0.31 0.00 | -0.23 -0.86", "N1 | 0.00 -0.85 2.62 | 0.00 0.00 0.01 | 0.00 0.00 | -2.48 -2.48", "N2 | 0.00 -2.59 0.19 | 0.00 -0.01 -0.01 | 0.00 0.00 | -2.47 -2.47", "N3 | -1.52 0.02 0.21 | -0.02 -0.01 0.04 | 0.09 0.00 | -2.41 -2.46", "N4 | 1.52 0.02 0.21 | 0.01 -0.01 0.04 | 0.09 0.00 | -2.41 -2.46", "Al1 | -1.51 0.04 -1.70 | 0.10 0.06 0.05 | 0.06 0.00 | 2.48 2.48", "Al2 | 1.51 0.04 -1.70 | -0.10 0.06 0.05 | 0.06 0.00 | 2.48 2.48", "Al3 | 0.00 2.70 -1.73 | 0.00 -0.12 0.03 | 0.05 0.00 | 2.48 2.49", "N5 | 0.00 2.76 0.19 | 0.00 0.02 0.04 | 0.06 0.00 | -2.46 -2.47", "N6 | 0.00 -0.88 -2.37 | 0.00 -0.06 -0.04 | 0.05 0.00 | -2.46 -2.47", "Al4 | -1.54 1.81 0.76 | 0.01 -0.01 0.00 | 0.02 0.00 | 2.48 2.48", "Al5 | 1.54 1.81 0.76 | -0.01 -0.01 0.00 | 0.02 0.00 | 2.48 2.48", "N7 | -1.57 1.84 -2.35 | -0.06 0.03 -0.05 | 0.04 0.00 | -2.47 -2.47", "N8 | 1.57 1.84 -2.35 | 0.06 0.03 -0.05 | 0.04 0.00 | -2.47 -2.47", "N9 | -3.09 -0.84 -2.32 | 0.03 0.02 0.02 | 0.00 0.00 | -2.48 -2.48", "N10 | 3.09 -0.84 -2.32 | -0.03 0.02 0.02 | 0.00 0.00 | -2.48 -2.48", "N11 | 0.00 4.52 -2.32 | 0.00 -0.03 0.01 | 0.00 0.00 | -2.48 -2.48"]}, "curves_in_HSE06": {"columns": "x | Q in u½Å | the cell's energy in eV above its own minimum, of Be_Al–H_i(-1) | of Be_Al–H_i(-2). Brackets mark a point that the curve leaves out, as one charge's electrons are changing their state there or before it, and a dash one that wasn't obtained.", "points": ["-1.56 | -2.30 | 2.572 | (6.713)", "-1.14 | -1.67 | 1.391 | (5.289)", "-0.74 | -1.09 | 0.599 | 3.829", "-0.36 | -0.53 | 0.142 | 2.478", "0.00 | 0.00 | 0.000 | 1.397", "0.25 | 0.37 | 0.067 | 0.806", "0.50 | 0.74 | 0.266 | 0.366", "0.75 | 1.10 | 0.593 | 0.093", "1.00 | 1.47 | 1.043 | 0.000", "1.31 | 1.92 | 1.756 | 0.147", "1.62 | 2.38 | 2.646 | 0.607", "1.93 | 2.85 | (3.655) | 1.406", "2.26 | 3.33 | – | 2.605"]}, "host_crystal": {"primitive_cell_Å": ["3.1071 0.0000 0.0000", "-1.5536 2.6908 0.0000", "0.0000 0.0000 4.9789"], "supercell_matrix": [[-4, 0, 0], [1, -2, 2], [2, 5, 0]], "nearest_image_Å": 12.4, "means_over_directions_in_r²SCAN": {"optical_permittivity": 4.24, "static_permittivity": 8.23, "mean_longitudinal_optical_phonon_meV": 113}, "masses_of_one_band_and_valley_in_HSE06": {"electron": {"density_of_states": 0.3, "harmonic_mean": 0.3}, "hole": {"density_of_states": 1.6, "harmonic_mean": 0.64}}}, "notes_on_the_results": {"notes_with_values_in_HSE06_unless_they_name_another_method": ["Be_Al–H_i(-1) is never the lowest charge (a negative U), by at least 1.49 eV: 0 and -2 are equal at 4.43 eV from the valence band's edge.", "In the search for starts this pair at -2 lay above its separated parts at every Fermi level, so there it isn't bound, and would last only while they can't move."]}, "run_times": ["HSE06 relaxation and search for lower electronic states in our DFT code, 3 runs (161 atoms): 16 to 23 s each on one H100.", "HSE06 in our DFT code: both charges' relaxations, the points of both curves, and the searches for lower electronic states (161 atoms): 103 s on one H100.", "HSE06 relaxation of the perfect supercell, and band edges in the primitive cell, in our DFT code (160 atoms): 16 s on one H200.", "HSE06 electron–phonon couplings with the band edges in our DFT code (161 atoms): 80 s on one H100.", "DD-r²SCAN in our DFT code: both charges' relaxations, the points of both curves, and the searches for lower electronic states (161 atoms): 136 s on one H100.", "DD-r²SCAN relaxation of the perfect supercell, and band edges in the primitive cell, in our DFT code (160 atoms): 17 s on one H200.", "HISS in our DFT code: both charges' relaxations, the points of both curves, and the searches for lower electronic states (161 atoms): 192 s on one H100.", "HISS relaxation of the perfect supercell, and band edges in the primitive cell, in our DFT code (160 atoms): 34 s on one H200.", "r²SCAN in our DFT code: both charges' relaxations, the points of both curves, and the searches for lower electronic states (161 atoms): 407 s on 32 vCPUs (AMD EPYC 9755).", "r²SCAN relaxation of the perfect supercell, and band edges in the primitive cell, in our DFT code (160 atoms): 12 s on one H200."]}